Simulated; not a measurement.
{"formula": "Ca2CoTaO6", "space_group": "P2_1/m", "property": "magnetic ground state among collinear orders", "method": {"name": "r²SCAN+U (U = 2.3 eV on Co)", "program": "dft", "known_error": "On oxides and halides with a U in our tests, it told rightly whether a magnet has a net moment or is an antiferromagnet in 158 of 184, missed measured ordered moments by 0.3 μB on average, and gave an order to 10 of 11 that really have none. Its competing phases and elements may have used any of our builds. Put on one zero, their energies agreed within 0.13 meV per atom in nine of ten, but about one magnetic run in fifty ended in another state."}, "notes": ["The moments are spins alone, and a site's is that within a sphere whose radius is about 0.4 of its atom's shortest bond.", "A label such as O3 counts that element's sites, in the structure's order.", "The values with spin–orbit coupling rest on a further run, with no atom moved and the spins started along c. All the others leave it out.", "In our tests on oxides, the gap in r²SCAN with a U missed measured ones by 0.5 eV on average, and was about as often too wide as too narrow."], "caution": "Some of these results are doubtful; see the notes after them.", "values": {"magnetic_order": "antiferromagnetic", "kind_of_order_is_decided_in_this_method": false, "net_moment_μB_per_formula_unit": 0.0, "site_moments_μB": {"Co": [2.98, -2.98], "O3": [0.06, -0.06], "O4": [0.07, -0.07]}, "with_spin_orbit": {"sizes_of_spin_moments_μB": {"Co": 2.98}}, "without_it_on_the_same_k_points": {"sizes_of_spin_moments_μB": {"Co": 2.98}}, "list_of_orders": [{"order": "the ground state's order (spins opposed in all of the Co–Co pairs at 3.82 Å, all at 5.44 Å and none at 5.61 Å)", "energy_meV_per_magnetic_atom": -140}, {"order": "spins opposed in all of the Co–Co pairs at 3.82 Å, none at 5.44 Å and all at 5.61 Å", "energy_meV_per_magnetic_atom": -139}, {"order": "spins opposed in all of the Co–Co pairs at 3.82 Å, all at 5.44 Å and all at 5.61 Å", "energy_meV_per_magnetic_atom": -129}, {"order": "spins opposed in all of the Co–Co pairs at 3.82 Å, none at 5.44 Å and none at 5.61 Å", "energy_meV_per_magnetic_atom": -129}, {"order": "parallel spins", "energy_meV_per_magnetic_atom": 0}]}, "structure": {"cell": {"a": 5.438, "b": 7.618, "c": 5.608, "beta": 90.27}, "sites": [["Ca", "2e", 0.0138, 0.25, 0.4364], ["Ca", "2e", 0.4869, 0.25, 0.9572], ["Co", "2a", 0, 0, 0], ["Ta", "2d", 0.5, 0, 0.5], ["O", "2e", 0.5963, 0.25, 0.5302], ["O", "2e", 0.9188, 0.25, 0.0206], ["O", "4f", 0.2102, 0.0454, 0.6991], ["O", "4f", 0.3027, 0.0491, 0.212]], "relaxed_in": "r²SCAN+U (U = 2.3 eV on Co)", "starting_structure": "a calculated one from the Materials Project"}, "ground_state": {"method": "r²SCAN+U", "program": "dft", "energy_above_hull_meV_per_atom": 37}, "notes_on_the_results": {"notes": ["By their coarse meshes of k-points, the list's energies can be several meV off.", "Spins are opposed in all of the Co–Co pairs at 3.81 Å and in all at 5.44 Å. The spins form alternating (120) layers, 3.1 Å apart. The pairs that O bridges at over 140° are Co–O–Co at 3.81 Å (153°), all opposed.", "This is the lowest state found from 13 collinear starts. The list's distances and energies, per Co, are from rougher runs with fewer k-points, on the structure relaxed from parallel spins. With the two compared states relaxed and with the full k-points, this state lies 143 meV per Co below parallel spins. The list leaves out further states, from −81 up.", "The electrons with a U may settle in several states, and this is the lowest that a search found in this cell."]}}